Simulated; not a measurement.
{"formula": "YZnSn2", "space_group": "P4/nmm", "property": "surface energy and work function", "of": {"face": "(0 0 1)", "terminations": ["2 Sn, with Y at 2.48 Å beneath it as cut", "Y, with Sn at 0.71 Å beneath it as cut"]}, "method": {"name": "r²SCAN on a slab", "program": "dft", "known_error": "In our r²SCAN tests, work functions were 0.2 eV too low on average and up to 0.7 (37 faces of 16 crystals), and five elements' mean surface energies within 21% of measurement; compounds' are untested."}, "notes": ["The surface stress is rough: in our test on one face of a metal, it went from 0.8 to 1.9 N/m with the mesh and the thickness.", "The cut breaks 21.3 Y–Sn (3.29 Å) bonds per nm², for the two new faces together.", "The slab's two sides differ, so its energy and stress are their means, and any pair of numbers is in the order of the terminations.", "The slab is bare and stoichiometric. A learned potential (PET-OMat) chose its cut and starting positions, from which r²SCAN relaxed it, with its middle held. A reconstruction may have been missed, and no other thickness was tried.", "The values leave out spin–orbit coupling.", "The remaining notes are on the crystal's structure and ground state.", "r²SCAN puts grey tin, the reference for Sn, about 0.1 eV per atom too far below white tin, the metal (against the real difference in Mehl et al., arXiv:2010.07168). So a metal's formation energy can be about 0.1 eV too high for each Sn atom, as our fit to measured intermetallics also finds, with a wide scatter. That changes its energy above the hull only where elemental Sn is a competing phase."], "values": {"mean_surface_energy_J_per_m2": 1.01, "work_function_eV": [4.66, 3.02], "mean_tensile_surface_stress_averaged_over_directions_N_per_m": -0.2, "outer_atoms_move_out_from_slab_middle_A": [{"Sn": -0.08}, {"Y": -0.31}]}, "structure": {"origin_choice": 2, "cell": {"a": 4.334, "c": 9.9}, "sites": [["Y", "2c", 0.25, 0.25, 0.2497], ["Zn", "2a", 0.75, 0.25, 0], ["Sn", "2b", 0.75, 0.25, 0.5], ["Sn", "2c", 0.25, 0.25, 0.8224]], "relaxed_in": "r²SCAN", "starting_structure": "a calculated one from the Materials Project", "slab": {"atoms": 16, "thickness_A": 19.8, "surface_cell": {"a": 4.33, "b": 4.33, "gamma": 90.0}}}, "ground_state": {"method": "r²SCAN", "program": "dft", "energy_above_hull_meV_per_atom": 32, "magnetic_order": "none"}, "run_times": {"this_property": ["The learned potential PET-OMat, first guess at the structure, which DFT may not use (8 atoms): 16 s on 4 vCPUs (AMD EPYC).", "The learned potential PET-OMat, screening and relaxations of candidate slabs, 3 runs (at most 112 atoms): from 26 s (1 face) to 3.1 min (12 faces) on 16 vCPUs, summing to 4.1 min.", "r²SCAN relaxation in a fixed cell, 4 runs (cell with vacuum): from 24 s (16 atoms, 81 k-points, 4 steps) to 4.8 min (32 atoms, 45 k-points, 21 steps) on 16 vCPUs (Intel Xeon), summing to 7.2 min.", "r²SCAN single point, 5 runs: from 30 s (16 atoms, 637 k-points) to 48 s (32 atoms, 45 k-points, cell with vacuum) on 16 vCPUs (Intel Xeon), summing to 3.1 min.", "r²SCAN single point, 3 runs (8 atoms): from 39 s (1,183 k-points) to 2.8 min (1,125 k-points) on 4 vCPUs (Intel Xeon), summing to 4.5 min.", "Together these used 4.2 vCPU-hours.", "These runs were for 4 cuts of its faces together."]}}